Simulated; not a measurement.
{"formula": "Bi2Cu2ZrO4S2", "space_group": "I4/mmm", "property": "Bader charges", "method": {"name": "r²SCAN, with Bader's analysis of the density", "program": "our DFT code", "known_error": "In our tests on over 100 crystals, our DFT code's and VASP's mean charges of an element differed by 0.01 e in the median, and by about 0.3 e at most, in perchlorates, where our DFT code's match a calculation with all the electrons."}, "notes": ["A Bader charge is not an oxidation state: in a salt it's usually smaller, and in an alloy it also counts how the atoms share the space.", "Our own script averages the atoms' charges, and gives any maximum of the density on a bond between two like atoms of a non-metal or metalloid to those atoms.", "The values leave out spin–orbit coupling.", "The remaining notes are on the crystal's structure and ground state.", "r²SCAN binds monovalent Cu in oxides too weakly against divalent Cu and the metal, by about 0.1 eV for each Cu atom in our test against measurement. So it makes Cu₂O unstable against CuO and Cu, though the real one is stable.", "The ground state's two gaps alone don't show whether spin–orbit coupling has inverted the bands.", "r²SCAN puts Cu's and Ag's filled d levels too high, so such a compound's gap is typically 0.8 to 1.5 eV too narrow, and can close.", "With spin–orbit coupling a gap in r²SCAN is usually too narrow, unless the bands are inverted, so it needn't be nearer the real one than the gap without."], "structure": {"cell": {"a": 3.74, "c": 22.87}, "sites": [["Bi", "4e", 0, 0, 0.3878], ["Cu", "4d", 0, 0.5, 0.25], ["Zr", "2a", 0, 0, 0], ["O", "8g", 0, 0.5, 0.0546], ["S", "4e", 0, 0, 0.1852]], "relaxed_in": "r²SCAN", "starting_structure": "a calculated one from the Alexandria database"}, "values": {"mean_charges_e": {"Bi": 1.83, "Cu": 0.46, "Zr": 2.72, "O": -1.3, "S": -1.04}, "mean_basin_volumes_Å3": {"Bi": 17.8, "Cu": 11.8, "Zr": 10.2, "O": 12.1, "S": 21.1}}, "ground_state": {"method": "r²SCAN", "program": "our DFT code", "energy_above_hull_meV_per_atom": 40, "magnetic_order": "none"}, "run_times": {"this_property": ["Our DFT code, r²SCAN single point with Bader charges (11 atoms, 256 k-points): 15 s on 4 vCPUs (AMD EPYC)."]}}